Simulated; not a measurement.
{"formula": "Cs2Na2TiTe4", "space_group": "C222", "property": "relaxed structure and formation energy", "method": {"name": "r²SCAN+rVV10", "program": "dft"}, "notes": ["A learned potential took the relaxation's first steps, and DFT finished it. No distortion of lower symmetry was looked for, except any that an order of spins or orbitals brings, so the crystal may be unstable against one.", "The values with spin–orbit coupling rest on a further run, with no atom moved. All the others leave it out.", "The hull is built from a list of measured and predicted phases of these elements, in the same method. Most of those were relaxed by a learned potential and then loosely by DFT, which in a few left the potential's cell as it was.", "In our tests the cohesive energies of 22 transition metals missed by 0.4 eV per atom on average, and a compound carries its elements' errors in proportion.", "A label such as Na1 counts that element's sites, in the structure's order.", "The formation energy is relative to bcc Cs, bcc Na, ω-Ti (lower in r²SCAN+rVV10 than its usual form) and trigonal Te.", "Our list of phases has no other structure of this formula, so none was compared.", "The gap in r²SCAN+rVV10 is typically 20 to 30% too narrow, by our tests."], "values": {"formation_energy_eV_per_atom": -1.122, "energy_above_hull_meV_per_atom": 13, "cohesive_energy_eV_per_atom": 3.21, "band_gap_eV": 1.52, "gap_is_direct": true, "least_direct_gap_eV": 1.52, "density_g_per_cm3": 3.88, "volume_Å3_per_atom": 41.33, "magnetic_order": "none", "formation_energy_with_spin_orbit_eV_per_atom": -1.117, "band_gap_with_spin_orbit_eV": 1.49, "least_direct_gap_with_spin_orbit_eV": 1.49, "dimensions_of_bonding": 3, "is_polar": false, "nearest_neighbours_Å": {"Ti–Te": 2.63, "Na–Te": 3.0, "Cs–Te": 3.92}, "neighbours": {"Cs": "8 Te at 3.92 to 4.43 Å and 4 Na (2 at 4.41 and 2 at 4.52 Å) [distorted CsTe₈ cube; 2 more Te at 5.30 Å]", "Na1": "4 Te at 3.01 Å [NaTe₄ tetrahedron, angles 92 to 122°]", "Na2": "4 Te at 3.00 Å [NaTe₄ tetrahedron, angles 94 to 120°]", "Ti": "4 Te at 2.63 Å [TiTe₄ tetrahedron, angles 106 to 112°]", "Te": "1 Ti at 2.63 Å, 2 Na at 3.00 and 3.01 Å and 4 Cs at 3.92 to 4.43 Å"}, "shortest_distances_of_other_pairs_Å": {"Na–Ti": 3.52}, "lowest_mixture_of_other_formulas": [{"formula": "Cs2TiTe3", "space_group": "Cmcm", "share_of_atoms": 0.667, "formation_energy_eV_per_atom": -1.151, "structure_is_by_analogy": true}, {"formula": "Na2Te", "space_group": "Fm-3m", "share_of_atoms": 0.333, "formation_energy_eV_per_atom": -1.104, "structure_is_from": "the Materials Project"}], "energy_above_that_mixture_meV_per_atom": 13}, "structure": {"cell": {"a": 7.166, "b": 14.748, "c": 7.039}, "sites": [["Cs", "4k", 0.25, 0.25, 0.2695], ["Na", "2a", 0, 0, 0], ["Na", "2c", 0.5, 0, 0.5], ["Ti", "2b", 0, 0.5, 0], ["Te", "8l", 0.209, 0.3921, 0.7916]], "relaxed_in": "r²SCAN+rVV10", "before_relaxation": {"source": "a calculated one, made by putting other elements into a structure from the Materials Project or the Crystallography Open Database and relaxing it with the learned potential PET-OMat", "space_group": "C222", "cell": {"a": 7.263, "b": 15.273, "c": 7.219}, "sites": [["Cs", "4k", 0.25, 0.25, 0.2563], ["Na", "2a", 0, 0, 0], ["Na", "2c", 0.5, 0, 0.5], ["Ti", "2b", 0, 0.5, 0], ["Te", "8l", 0.2053, 0.3945, 0.7949]]}}, "notes_on_the_results": {"notes": ["Through its 4 Te, each Na shares edges with 2 Ti, and corners with 4 Na (Na–Te–Na 114°). Through its 4 Te, Ti shares edges with 4 Na. That count leaves out Cs.", "No moments survive from a start with parallel spins.", "The band gap is direct, at the zone-boundary point k = (0, 0, 0.5). The conduction bands are as low at Γ, to within 0.01 eV. Here k is in the reciprocal axes of the conventional cell."], "on_the_method": {"known_error": "On compounds with a large volume per atom in our tests, it missed measured formation enthalpies by 0.06 eV per atom and volumes by 1.7% on average. Its competing phases and elements may have used any of our builds. Put on one zero, their energies agreed within 0.13 meV per atom in nine of ten, but about one magnetic run in fifty ended in another state."}}, "run_times": {"relaxation_and_ground_state": ["The learned potential PET-MAD, first guess at the structure, which DFT may not use (9 atoms): 7 s on 4 vCPUs (AMD EPYC).", "r²SCAN+rVV10 single point, 2 runs (9 atoms): 11 s (16 k-points) and 42 s (36 k-points, spin-polarised) on 4 vCPUs (Intel Xeon).", "r²SCAN+rVV10 relaxation (9 atoms, 36 k-points, 6 steps): 56 s on 4 vCPUs (Intel Xeon).", "r²SCAN+rVV10 relaxation (9 atoms, 120 k-points, 2 steps): 11 s on 16 vCPUs (Intel Xeon).", "r²SCAN+rVV10 single point with band energies, 2 runs (9 atoms, 36 k-points): 18 s (bands at 8 k-points) and 26 s (bands at 33 k-points) on 4 vCPUs (Intel Xeon).", "r²SCAN+rVV10+SOC single point with band energies (9 atoms, 16 k-points, bands at 10 k-points): 15 s on 16 vCPUs (Intel Xeon).", "Together these used 18 vCPU-minutes."]}}